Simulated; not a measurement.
{"formula": "Ag2BeSnSe4", "space_group": "I-42m", "property": "self-trapping of a carrier as a small polaron", "of": {"carrier": "electron"}, "method": {"name": "r²SCAN+rVV10 supercell at one k-point, searched from several distortions in PBEsol, with the carrier's self-interaction avoided by taking its energy from an orbital of the distorted, neutral cell and its forces from a run with a twentieth of it, and corrected for the cell's size", "program": "VASP 6.6.1, with our DFT code for the permittivities, and pydefect 0.10.1 for the correction", "known_error": "In 34 cases in oxides and halides, of which only three were free holes, it agreed with measurement on whether a carrier traps itself."}, "notes": ["The values leave out spin–orbit coupling.", "The remaining notes are on the crystal's structure and ground state.", "The ground state's two gaps alone don't show whether spin–orbit coupling has inverted the bands.", "r²SCAN+rVV10 puts Cu's and Ag's filled d levels too high, so such a compound's gap is typically 0.6 to 1.1 eV too narrow, and can close."], "caution": "Some of these results are doubtful; see the notes after them.", "structure": {"cell": {"a": 5.52, "c": 12.643}, "sites": [["Ag", "4d", 0, 0.5, 0.25], ["Be", "2a", 0, 0, 0], ["Sn", "2b", 0, 0, 0.5], ["Se", "8i", 0.2254, 0.2254, 0.1116]], "relaxed_in": "r²SCAN+rVV10", "starting_structure": "a calculated one, made by putting other elements into a structure from the Materials Project or the Crystallography Open Database and relaxing it with the learned potential PET-OMat"}, "values": {"trapping_energy_eV": null}, "ground_state": {"method": "r²SCAN+rVV10", "program": "our DFT code", "energy_above_hull_meV_per_atom": 54, "magnetic_order": "none"}, "notes_on_the_results": {"notes": ["The supercell has 48 atoms, and its images lie 10.8 Å apart. In that cell, at one mean-value k-point, away from Γ, VASP relaxed one starting distortion with PBEsol. In r²SCAN+rVV10, at that k-point, the undistorted cell's lowest empty orbital is 55% on Se, 33% on Sn and 7% on Ag, counting only what lies within spheres about the atoms, which would miss much of it if it is s-like. The electron's level is the energy of the lowest empty orbital of the distorted, neutral cell.", "Self-trapping energy: not settled, since from one starting structure its level reached the other band edge, which a semilocal gap puts too near, and the method can't follow it there."]}, "run_times": {"this_property": ["Our DFT code, r²SCAN single point, 2 runs (8 atoms): 7 s (75 k-points) and 14 s (200 k-points) on 4 vCPUs (AMD EPYC).", "Our DFT code, r²SCAN single point with band energies, 3 runs (8 atoms, 147 k-points): from 9 s (bands at 3 k-points) to 18 s (bands at 70 k-points) on 4 vCPUs (AMD EPYC), summing to 37 s.", "Our DFT code, r²SCAN DFPT permittivity and Born charges with their ground state (8 atoms, 75 k-points): 32 min on 4 vCPUs (Intel Xeon Platinum 8124M).", "Our DFT code, r²SCAN DFPT Γ-point phonons with their ground state (8 atoms, 75 k-points): 54 min on 4 vCPUs (Intel Xeon 6975P-C)."]}}